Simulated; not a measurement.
{"material": "amorphous SiO₂/largely crystalline HfO₂ with an oxide layer of 75% Al and 25% Hg", "family": "dipole layers between amorphous silica and largely crystalline hafnia", "design": {"dopant": "Al", "codopant": "Hg", "share": 25}, "added_cations_1e14_per_cm2": {"Al": 5.44, "Hg": 1.81}, "method": "Learned potentials made this structure. NEP89 quenched the two films, and PET-MAD relaxed them, and then, with every mass set to 25 u, melted the middle of the stack at 5000 K, held it at 3200 K for 4.5 ps, cooled it to 1400 K in 9 ps and then to 100 K, and relaxed it. r²SCAN at 500 eV (PAW, Γ point, dipole correction) then relaxed it for up to 12 steps, towards 0.12 eV/Å. Atoms tagged 0 stayed where the potentials put them, and those tagged 2 moved as one body. The undoped stacks' and crystalline oxides' values were calculated beforehand in the DFT code, with the same PAW files. A threshold shift is the vacuum step of a blank, which is the same stack with a layer of HfO₂, less this stack's.", "check_against_measurements": "This method missed its check: for six elements, differences between mean shifts were 0.32 V off, where 0.25 was allowed and predicting no change gives 0.44. That supports a large change's direction, and not its size. The other quantities are unchecked. Measured with Al alone, in other stacks: +40 mV for each 10¹⁴/cm² (Suarez-Segovia et al., IEEE Electron Device Letters), and +0.12 V for 0.56 nm of its oxide (Zheng et al., IEEE Transactions on Electron Devices, 2022). No measured shift was compared for Hg.", "limits": "There is no silicon channel, gate metal or fixed charge, and the layer was put at the interface by hand. The potentials have no explicit long-range electrostatics. PET-MAD's energies favour large dipoles more than r²SCAN's do, so it probably exaggerates differences between layers. The slab's free faces can set its gap. The melt's height is fixed by an assumed volume for each oxide, which the added thickness mostly repeats.", "note": "This is one small glass. Its step scatters from glass to glass by 0.6 to 1.2 V, depending on the layer, so only the mean of many is a prediction. A state's shares are as the DFT code divides it among the atoms, and another division would give other shares.", "zero_of_the_shifts": "The blank only adds HfO₂ to HfO₂, which should shift nothing, yet its vacuum step lies 0.26 ± 0.05 V from that of the stack with no layer, for an unknown cause. So the zero of these shifts is unsure by about that much, and those from the blank were mostly more negative than the measured ones.", "threshold_shift_of_all_cells_V": {"mean": -0.363, "standard_error": 0.088, "cells": 101, "mean_from_the_stack_with_no_layer": -0.082}, "r2SCAN": {"vacuum_step_hafnia_less_silica_eV": -1.383, "slab_gap_eV": 3.603, "highest_filled_state_shares": {"O": 0.95, "Si": 0.0, "Hf": 0.05, "Al": 0.0, "Hg": 0.0}, "lowest_empty_state_shares": {"O": 0.86, "Si": 0.0, "Hf": 0.1, "Al": 0.04, "Hg": 0.0}, "threshold_shift_V": -0.21, "largest_force_left_eV_per_angstrom": 0.344, "dopants": {"Al": {"effective_coordination_number": 4.04, "oxygen_bond_angstrom": 1.778, "share_of_its_oxygens_on_Si": 0.42, "share_of_its_oxygens_on_Hf": 0.47}, "Hg": {"effective_coordination_number": 1.29, "oxygen_bond_angstrom": 2.072, "share_of_its_oxygens_on_Si": 0.33, "share_of_its_oxygens_on_Hf": 0.33}}, "Si_O_Si_bridges": 44, "oxygens_on_one_Si": 8, "O_O_bonds": 1}, "structure_from_the_learned_potentials": {"cell_angstrom": [10.5, 10.5, 29.0], "elements": "O O O Si O Si O Si O O O Si Si O Si O Si O O Si O O O Si Si O O O Si Si O Si O Si O Si O Si O Si O O Si O Si O O O O Si O O O O O O O O O O Si O Si O Si O O O O O Si O O O O O Hf O Hf Hf Hf Hf O O O O Hf O O Hf O O Hf O O Hf O O Hf O O O Hf O O O O Hf O Hf Hf O O O Hf O Hf O Hf O Hf O O Hf O O O O O O O O O O Hf Hf O Hf O Hf O O Hf O Al O O O O O O O Al Hg Al O O Al Hg Al O O Al", "tags": "0001011001011100000101101101110001101010100110110100101011000011010100011111211122112121222222122211211121212212221112121112222121121121221221121111111111111111111", "positions_angstrom": [[5.747, 2.725, 7.792], [1.735, 3.892, 5.823], [0.318, 4.396, 7.97], [6.238, 3.115, 9.249], [6.294, 5.914, 7.652], [4.79, 4.164, 11.624], [3.285, 3.881, 12.117], [0.259, 4.372, 6.342], [9.318, 0.576, 5.562], [7.593, 5.513, 12.767], [5.131, 6.697, 5.556], [9.788, 7.52, 10.753], [0.655, 5.156, 9.411], [10.266, 1.634, 12.657], [8.843, 1.992, 6.222], [10.344, 5.91, 5.939], [7.461, 5.685, 8.754], [9.013, 8.357, 6.202], [1.593, 8.544, 7.926], [7.07, 8.758, 10.745], [6.5, 4.325, 5.601], [5.867, 8.924, 9.664], [9.035, 3.521, 11.231], [5.953, 2.95, 6.203], [1.82, 7.884, 9.388], [6.581, 7.89, 12.038], [3.918, 0.04, 8.788], [1.235, 4.15, 10.555], [1.765, 4.484, 12.088], [4.368, 8.984, 9.098], [9.634, 3.344, 5.732], [9.035, 6.769, 6.404], [1.346, 0.962, 8.594], [10.291, 2.793, 13.823], [6.011, 3.458, 12.374], [6.416, 5.857, 6.023], [0.606, 8.361, 10.316], [2.049, 9.017, 6.443], [6.808, 1.775, 9.913], [10.226, 0.905, 8.625], [7.02, 6.237, 10.204], [4.352, 7.884, 7.895], [3.193, 3.701, 6.551], [1.818, 6.281, 9.145], [6.554, 6.313, 11.776], [0.735, 9.336, 5.586], [3.196, 8.42, 10.08], [5.047, 5.764, 11.844], [9.304, 1.963, 7.791], [6.586, 1.1, 11.366], [8.743, 6.346, 7.976], [9.842, 10.011, 7.898], [1.052, 7.863, 14.653], [4.4, 3.028, 5.638], [8.497, 8.296, 10.137], [3.531, 5.275, 7.032], [4.996, 3.801, 10.035], [0.043, 2.07, 15.183], [7.236, 1.981, 5.887], [2.794, 10.474, 6.551], [9.833, 9.723, 6.298], [7.792, 6.409, 5.448], [9.295, 1.948, 11.41], [7.318, 10.184, 11.366], [3.943, 6.858, 6.659], [9.733, 1.043, 10.161], [7.516, 4.09, 9.071], [9.95, 6.012, 10.115], [2.828, 7.73, 5.845], [3.059, 2.506, 7.674], [2.815, 0.906, 7.903], [5.036, 1.109, 11.619], [2.402, 0.292, 19.405], [0.623, 4.923, 17.872], [2.164, 8.059, 19.824], [0.317, 9.952, 18.416], [0.504, 5.626, 23.121], [0.977, 3.755, 13.306], [9.349, 4.003, 18.332], [0.401, 1.138, 19.517], [2.255, 8.29, 22.017], [7.503, 5.626, 23.121], [5.844, 5.559, 19.103], [7.235, 8.073, 18.013], [7.504, 6.879, 21.538], [7.307, 0.136, 17.825], [9.253, 8.29, 22.02], [5.808, 2.713, 20.047], [7.502, 4.155, 21.734], [5.75, 3.039, 22.024], [0.502, 9.405, 21.734], [9.252, 4.478, 23.549], [7.505, 0.374, 23.127], [7.501, 1.628, 21.546], [9.31, 8.773, 16.339], [0.503, 0.373, 23.128], [5.758, 9.727, 23.549], [2.253, 4.476, 23.551], [2.512, 4.101, 18.135], [2.546, 2.637, 16.464], [7.506, 9.407, 21.73], [4.015, 8.257, 17.864], [7.586, 6.584, 19.339], [7.534, 2.977, 17.913], [5.748, 1.671, 23.5], [5.648, 8.036, 19.925], [2.252, 6.919, 23.489], [0.641, 6.58, 19.342], [5.753, 6.922, 23.491], [4.002, 5.626, 23.12], [6.122, 4.383, 17.134], [4.0, 4.153, 21.731], [9.251, 9.725, 23.552], [9.255, 1.669, 23.5], [2.186, 9.306, 18.01], [0.23, 2.224, 17.845], [5.692, 9.413, 18.314], [2.251, 1.666, 23.502], [8.883, 9.359, 18.148], [5.751, 4.481, 23.546], [4.089, 1.528, 19.496], [3.896, 5.424, 17.529], [1.777, 10.465, 16.365], [2.251, 3.036, 22.026], [0.503, 6.878, 21.536], [4.004, 6.879, 21.536], [2.256, 9.724, 23.547], [2.266, 2.812, 19.828], [9.256, 6.92, 23.493], [5.683, 0.22, 19.805], [9.293, 7.986, 19.714], [0.503, 1.626, 21.544], [2.4, 5.539, 19.637], [5.467, 2.942, 15.901], [9.251, 3.038, 22.025], [4.105, 6.669, 19.224], [4.0, 1.627, 21.544], [5.756, 8.29, 22.017], [9.403, 5.461, 19.767], [4.005, 0.374, 23.127], [4.008, 9.406, 21.733], [9.019, 0.332, 19.727], [7.392, 1.551, 19.386], [0.503, 4.153, 21.734], [0.341, 6.796, 13.456], [8.862, 3.684, 13.951], [4.316, 3.011, 18.174], [6.844, 5.242, 15.5], [9.702, 7.468, 12.339], [0.94, 7.546, 17.513], [9.752, 6.217, 14.857], [1.567, 6.03, 12.468], [7.748, 3.663, 12.482], [1.95, 9.678, 14.176], [1.126, 1.611, 16.416], [4.377, 0.477, 17.523], [8.028, 5.414, 17.722], [10.448, 7.558, 16.002], [3.566, 0.39, 12.752], [8.236, 5.356, 14.532], [7.805, 1.767, 12.271], [9.261, 2.78, 19.936], [4.227, 2.055, 16.657]]}, "structure_after_r2SCAN": {"cell_angstrom": [10.5, 10.5, 29.0], "elements": "O O O Si O Si O Si O O O Si Si O Si O Si O O Si O O O Si Si O O O Si Si O Si O Si O Si O Si O Si O O Si O Si O O O O Si O O O O O O O O O O Si O Si O Si O O O O O Si O O O O O Hf O Hf Hf Hf Hf O O O O Hf O O Hf O O Hf O O Hf O O Hf O O O Hf O O O O Hf O Hf Hf O O O Hf O Hf O Hf O Hf O O Hf O O O O O O O O O O Hf Hf O Hf O Hf O O Hf O Al O O O O O O O Al Hg Al O O Al Hg Al O O Al", "tags": "0001011001011100000101101101110001101010100110110100101011000011010100011111211122112121222222122211211121212212221112121112222121121121221221121111111111111111111", "positions_angstrom": [[5.747, 2.725, 7.792], [1.735, 3.892, 5.823], [0.318, 4.396, 7.97], [6.264, 3.095, 9.241], [6.294, 5.914, 7.652], [4.837, 4.138, 11.634], [3.332, 3.806, 12.107], [0.259, 4.372, 6.342], [9.318, 0.576, 5.562], [7.58, 5.494, 12.946], [5.131, 6.697, 5.556], [9.797, 7.488, 10.752], [0.674, 5.144, 9.398], [10.311, 1.608, 12.633], [8.843, 1.992, 6.222], [10.344, 5.91, 5.939], [7.461, 5.685, 8.754], [9.013, 8.357, 6.202], [1.593, 8.544, 7.926], [7.059, 8.734, 10.781], [6.5, 4.325, 5.601], [5.849, 8.879, 9.706], [9.07, 3.534, 11.276], [5.953, 2.95, 6.203], [1.815, 7.881, 9.383], [6.62, 7.854, 12.087], [3.918, 0.04, 8.788], [1.272, 4.105, 10.515], [1.829, 4.441, 12.026], [4.361, 8.977, 9.1], [9.634, 3.344, 5.732], [9.035, 6.769, 6.404], [1.346, 0.962, 8.594], [10.387, 2.748, 13.792], [6.058, 3.474, 12.423], [6.416, 5.857, 6.023], [0.599, 8.351, 10.318], [2.049, 9.017, 6.443], [6.842, 1.756, 9.91], [10.226, 0.905, 8.625], [7.076, 6.173, 10.268], [4.352, 7.884, 7.895], [3.193, 3.701, 6.551], [1.826, 6.278, 9.145], [6.59, 6.28, 11.831], [0.735, 9.336, 5.586], [3.187, 8.417, 10.081], [5.078, 5.74, 11.893], [9.304, 1.963, 7.791], [6.596, 1.093, 11.367], [8.743, 6.346, 7.976], [9.842, 10.011, 7.898], [1.251, 7.814, 14.543], [4.4, 3.028, 5.638], [8.491, 8.274, 10.183], [3.531, 5.275, 7.032], [5.041, 3.782, 10.057], [0.167, 2.044, 15.164], [7.236, 1.981, 5.887], [2.794, 10.474, 6.551], [9.833, 9.723, 6.298], [7.792, 6.409, 5.448], [9.316, 1.951, 11.404], [7.278, 10.159, 11.409], [3.943, 6.858, 6.659], [9.732, 1.037, 10.162], [7.516, 4.09, 9.071], [9.967, 5.984, 10.114], [2.828, 7.73, 5.845], [3.059, 2.506, 7.674], [2.815, 0.906, 7.903], [5.063, 1.184, 11.649], [2.65, 0.079, 19.284], [0.823, 4.706, 17.776], [2.397, 7.822, 19.697], [0.55, 9.699, 18.428], [0.705, 5.429, 23.024], [1.025, 3.752, 13.27], [9.575, 3.684, 18.143], [0.641, 0.918, 19.457], [2.456, 8.094, 21.919], [7.703, 5.43, 23.024], [6.108, 5.365, 19.02], [7.451, 7.907, 17.891], [7.705, 6.682, 21.44], [7.518, -0.01, 17.738], [9.454, 8.093, 21.922], [6.002, 2.535, 19.91], [7.702, 3.958, 21.636], [5.951, 2.842, 21.926], [0.703, 9.209, 21.636], [9.452, 4.282, 23.451], [7.705, 0.178, 23.03], [7.702, 1.432, 21.448], [9.557, 8.698, 16.252], [0.704, 0.177, 23.03], [5.958, 9.531, 23.452], [2.454, 4.28, 23.454], [2.66, 3.894, 18.093], [2.709, 2.462, 16.367], [7.706, 9.211, 21.633], [4.226, 8.062, 17.799], [7.722, 6.511, 19.306], [7.694, 2.872, 17.854], [5.949, 1.474, 23.402], [5.884, 7.824, 19.806], [2.452, 6.722, 23.392], [0.813, 6.401, 19.232], [5.954, 6.725, 23.394], [4.202, 5.43, 23.022], [6.049, 4.045, 17.315], [4.2, 3.957, 21.634], [9.452, 9.529, 23.454], [9.455, 1.472, 23.402], [2.393, 9.125, 17.88], [0.407, 1.997, 17.762], [5.904, 9.246, 18.18], [2.451, 1.47, 23.405], [9.105, 9.203, 18.073], [5.951, 4.284, 23.448], [4.296, 1.302, 19.422], [4.135, 5.19, 17.511], [1.931, 10.308, 16.289], [2.452, 2.84, 21.929], [0.703, 6.682, 21.439], [4.204, 6.682, 21.439], [2.456, 9.528, 23.449], [2.452, 2.589, 19.705], [9.456, 6.723, 23.396], [5.88, 0.013, 19.695], [9.49, 7.79, 19.631], [0.704, 1.43, 21.447], [2.564, 5.334, 19.544], [5.555, 2.884, 15.797], [9.452, 2.842, 21.928], [4.256, 6.517, 19.182], [4.201, 1.431, 21.447], [5.956, 8.094, 21.92], [9.428, 5.285, 19.376], [4.206, 0.177, 23.03], [4.208, 9.21, 21.636], [9.231, 0.157, 19.64], [7.591, 1.351, 19.329], [0.704, 3.957, 21.637], [0.498, 6.762, 13.363], [8.939, 3.628, 13.978], [4.498, 2.778, 18.055], [7.462, 5.177, 16.017], [9.748, 7.389, 12.348], [1.151, 7.344, 17.411], [9.984, 6.142, 14.812], [1.689, 5.996, 12.369], [7.781, 3.628, 12.51], [1.869, 9.701, 13.946], [1.288, 1.44, 16.304], [4.61, 0.286, 17.353], [8.376, 5.376, 17.222], [10.689, 7.484, 15.907], [3.436, 0.589, 12.631], [8.506, 5.297, 14.525], [7.838, 1.751, 12.266], [9.485, 2.616, 19.81], [4.366, 1.842, 16.499]]}, "run_times": ["melt and quench of 2 cells with the learned potential PET-MAD, 64 runs (163 atoms): 2,232 to 5,127 s each on 4 vCPUs (AMD EPYC, Intel Xeon).", "r²SCAN relaxation, 123 runs (163 atoms): 96 to 1,731 s each on 16 vCPUs (AMD EPYC, Intel Xeon).", "HSE06 single point, 3 runs (163 atoms): 412 to 767 s each on 16 vCPUs (AMD EPYC, Intel Xeon)."]}